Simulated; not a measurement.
{"material": "amorphous Si₇₈Zr₂₂ oxynitride with 21% N", "nominal_atomic_percent": {"N": 13.53, "O": 50.89, "Si": 27.76, "Zr": 7.83}, "how_its_cells_were_made": "The learned potential PET-MAD-S 1.6 cooled 6 melts of about 103 atoms (starting temperature 4000 to 4500 K) at 88 to 98 K/ps, with its pressure corrected to DFT's, to 45% of their starting temperature, and then to 300 K in a few ps. VASP, in r²SCAN+rVV10 without spin, then relaxed each glass's atoms and volume at 0 K. Springs kept the hot anions from pairing. So fast a quench leaves more disorder than a real glass has, and the composition may really crystallise or unmix.", "cell": "Number 1 of 6. One cell's values scatter about the glass's.", "atoms_in_the_cell": {"N": 14, "O": 51, "Si": 28, "Zr": 8}, "structure": {"method": "A learned potential's quench, last relaxed in r²SCAN+rVV10 by our DFT code.", "cubic_cell_side_angstrom": 10.842, "positions_angstrom": {"N": [[9.29, 7.92, 0.89], [7.87, 2.61, 0.09], [4.27, 5.92, 6.95], [1.16, 1.51, 2.01], [6.78, 1.5, 2.4], [4.73, 3.21, 8.65], [8.88, 8.28, 6.47], [10.58, 1.4, 4.34], [4.17, 7.25, 4.49], [6.39, 8.55, 10.48], [7.08, 6.67, 1.76], [9.4, 2.88, 6.69], [2.72, 10.35, 0.64], [8.84, 0.13, 6.11]], "O": [[1.65, 10.22, 3.26], [0.06, 9.67, 7.34], [2.57, 4.69, 8.52], [3.43, 4.31, 0.13], [6.4, 5.46, 5.42], [0.5, 3.92, 3.19], [10.11, 5.59, 7.57], [0.49, 6.28, 10.63], [0.81, 8.67, 0.94], [6.19, 4.76, 0.14], [5.89, 9.13, 8.24], [9.8, 10.25, 2.62], [6.73, 4.16, 2.72], [2.78, 8.12, 2.59], [2.51, 10.46, 5.8], [9.27, 10.58, 0.21], [9.62, 5.63, 2.29], [9.09, 2.97, 2.37], [4.63, 5.91, 2.12], [3.51, 3.6, 6.23], [10.45, 8.45, 9.4], [7.49, 9.35, 2.05], [10.81, 9.49, 4.78], [9.2, 5.22, 5.34], [3.06, 7.5, 0.22], [7.87, 10.26, 8.78], [0.58, 0.61, 10.01], [1.85, 1.78, 7.03], [6.57, 0.1, 0.31], [5.21, 8.53, 2.2], [5.45, 0.56, 9.14], [2.65, 10.65, 8.59], [4.49, 7.13, 9.11], [0.85, 4.06, 6.02], [5.13, 2.33, 0.42], [3.93, 0.46, 2.81], [7.89, 4.01, 8.71], [6.21, 10.33, 4.87], [4.42, 1.03, 6.92], [7.95, 2.37, 4.59], [1.17, 7.44, 5.9], [6.96, 1.88, 7.53], [2.21, 2.44, 4.42], [6.31, 7.77, 6.03], [9.38, 1.71, 9.03], [10.68, 3.68, 0.6], [8.63, 5.38, 10.79], [2.05, 7.17, 8.47], [7.11, 6.67, 8.4], [2.82, 1.91, 10.18], [3.58, 8.46, 6.78]], "Si": [[2.87, 0.49, 7.1], [5.39, 1.73, 8.03], [0.11, 10.68, 3.67], [3.54, 7.23, 7.77], [10.21, 4.16, 2.09], [10.15, 4.42, 6.37], [9.21, 1.68, 5.41], [8.37, 2.6, 8.02], [10.73, 7.75, 0.0], [6.43, 10.16, 9.66], [6.55, 8.21, 1.28], [4.22, 7.31, 2.85], [6.08, 5.27, 1.71], [8.66, 6.39, 1.22], [2.06, 2.97, 5.94], [9.02, 9.53, 1.43], [5.2, 6.54, 5.64], [0.91, 2.37, 3.45], [9.85, 9.62, 6.07], [3.87, 4.37, 7.6], [4.04, 2.99, 10.27], [6.03, 7.67, 9.06], [2.42, 8.7, 1.04], [2.24, 0.42, 10.05], [7.61, 4.18, 10.33], [2.43, 0.39, 2.14], [7.59, 2.8, 3.08], [6.58, 1.69, 0.7]], "Zr": [[2.49, 8.64, 5.05], [5.79, 10.67, 3.03], [9.85, 10.48, 8.93], [0.2, 7.4, 7.57], [2.4, 5.81, 10.18], [10.0, 1.87, 0.29], [7.07, 9.61, 6.54], [7.9, 6.35, 6.48]]}}, "density": {"method": "The volume that VASP's r²SCAN+rVV10 gave after the learned potential's quench.", "known_error": "It was 4% from the measured density (root mean square) in 45 oxide glasses and dense films.", "g_per_cm3": 3.29}, "thermal_conductivity": {"method": "Calculated by the harmonic theory of Allen and Feldman, in r²SCAN+rVV10 without spin, by our plane-wave PAW DFT code. That relaxed the cell's atoms again at its volume, to 0.003 eV/Å, and found its force constants by perturbation theory, at 500 eV and Γ. They were interpolated to 4×4×4 wavevectors, with the long-ranged forces of the Born charges. A mode's diffusivity sums its couplings to the others by the heat flux, and we gave that sum's delta function a Gaussian's standard deviation of 1.5 meV, which is four spacings of the lower half of the modes. The modes have Bose–Einstein statistics, and the structure is frozen at every temperature. Anharmonicity, the long free paths of sound waves, any electrons' heat and a film's interfaces are left out.", "known_error": "It usually reads low, and it failed its check on films. For about 55 bulk oxide glasses at room temperature, it gave a median 0.8 of the measured value, and 0.65 to 1.1 for eight in ten. About a quarter of those were measured as diffusivities, which we multiplied by our own heat capacities. For 19 oxide and nitride films the median was 0.8 too, but that range was 0.5 to 1.6, and it predicted the changes between one laboratory's films no better than assuming none. In–Zn and In–Ga–Zn oxides read 0.45 to 0.75, and no oxide of Hf or Zr could be checked. Other temperatures are nearly unchecked, and the cold values can be much lower still, as Si₃N₄'s was at 100 K.", "at_300_k_w_per_m_k": 0.89, "along_x_y_and_z_at_300_k_w_per_m_k": [0.88, 0.966, 0.825], "by_temperature_w_per_m_k": {"100 K": 0.4, "150 K": 0.582, "200 K": 0.715, "250 K": 0.814, "300 K": 0.89, "400 K": 0.996, "500 K": 1.06, "600 K": 1.11}}, "dielectric_response": {"method": "Perturbation theory in r²SCAN+rVV10 by our DFT code, on a shifted 2×2×2 mesh, with the ions' part from the harmonic modes at Γ. One soft mode can dominate that part in a cell.", "known_error": "These weren't themselves checked against measurements. In 356 oxide cells both constants were a median 2% above those of a method in VASP, whose static constant erred by about 25% against measured oxides. That one was 1.6 to 1.8 times too high for five of nine films with much La or Zr, and only 0.4 to 0.6 of the four highest measured constants, those of Nb₂O₅, SrTa₂O₆, LaLuO₃ and a bismuth borate.", "electronic_dielectric_constant": 3.2, "static_dielectric_constant": 8.4, "mean_born_charges_e": {"N": -2.26, "O": -1.94, "Si": 3.35, "Zr": 4.58}}, "run_times": ["r²SCAN+rVV10 relaxation, perturbation theory with a field and Allen–Feldman sums in our DFT code (101 atoms): 526 s on 16 vCPUs (AMD EPYC)."]}